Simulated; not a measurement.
{"formula": "C2H7N11", "space_group": "P-1", "property": "relaxed structure and formation energy", "method": {"name": "r²SCAN+rVV10", "program": "dft", "known_error": "On molecular and organic crystals with hydrogen in our tests, none with a Hubbard U, it put 14 formation energies 0.1 eV per atom below their measured enthalpies, and made volumes 5% too small, on average. Its competing phases and elements may have used any of our builds. Put on one zero, their energies agreed within 0.13 meV per atom in nine of ten, but about one magnetic run in fifty ended in another state."}, "notes": ["The hull is built from a list of measured and predicted phases of these elements, in the same method. Most of those were relaxed by a learned potential and then loosely by DFT, which in a few left the potential's cell as it was.", "The formation energy leaves out zero-point energy, which matters with so much hydrogen, and in our tests those of compounds rich in N–H bonds lay 0.06 to 0.19 eV per atom below their measured enthalpies.", "The cohesive energy is relative to free atoms, and not to free molecules.", "An organic compound can lie far above the hull and still keep, since its bonds change only over high barriers.", "The groups are judged by their atoms' distances, and leave out bonds to metals.", "A label such as C1 counts that element's sites, in the structure's order.", "The formation energy is relative to graphite, H₂ molecules and N₂ molecules.", "Our list of phases has no other structure of this formula, so none was compared.", "In a crystal of molecules, the gap in r²SCAN+rVV10 was typically 35 to 45% narrower than by G₀W₀ in our tests."], "structure": {"cell": {"a": 9.727, "b": 9.523, "c": 9.682, "alpha": 73.39, "beta": 74.93, "gamma": 63.59}, "sites": [["C", "2i", 0.0525, 0.2811, 0.4752], ["C", "2i", 0.1239, 0.8044, 0.7505], ["C", "2i", 0.1993, 0.7064, 0.1267], ["C", "2i", 0.4172, 0.1151, 0.1213], ["H", "2i", 0.0122, 0.9694, 0.3395], ["H", "2i", 0.0263, 0.6518, 0.8789], ["H", "2i", 0.0553, 0.5925, 0.2377], ["H", "2i", 0.113, 0.0867, 0.2288], ["H", "2i", 0.1321, 0.207, 0.9136], ["H", "2i", 0.1409, 0.1398, 0.771], ["H", "2i", 0.119, 0.9372, 0.0125], ["H", "2i", 0.2295, 0.5742, 0.8555], ["H", "2i", 0.2471, 0.935, 0.6295], ["H", "2i", 0.3214, 0.8365, 0.0139], ["H", "2i", 0.3158, 0.4784, 0.2316], ["H", "2i", 0.4308, 0.5856, 0.1345], ["H", "2i", 0.4504, 0.7412, 0.7722], ["H", "2i", 0.4668, 0.6787, 0.6249], ["N", "2i", 0.0104, 0.0745, 0.2765], ["N", "2i", 0.0621, 0.6942, 0.1687], ["N", "2i", 0.0734, 0.172, 0.8662], ["N", "2i", 0.0917, 0.389, 0.3715], ["N", "2i", 0.0952, 0.7177, 0.4713], ["N", "2i", 0.127, 0.6647, 0.8314], ["N", "2i", 0.1754, 0.1596, 0.5288], ["N", "2i", 0.2069, 0.5997, 0.517], ["N", "2i", 0.2119, 0.8389, 0.045], ["N", "2i", 0.2192, 0.2913, 0.0315], ["N", "2i", 0.2472, 0.3292, 0.3616], ["N", "2i", 0.2554, 0.8257, 0.6926], ["N", "2i", 0.2681, 0.1504, 0.125], ["N", "2i", 0.2973, 0.1942, 0.4541], ["N", "2i", 0.3202, 0.5017, 0.548], ["N", "2i", 0.3253, 0.5814, 0.1692], ["N", "2i", 0.3346, 0.3358, 0.9746], ["N", "2i", 0.3982, 0.7021, 0.7218], ["N", "2i", 0.4134, 0.8069, 0.37], ["N", "2i", 0.4627, 0.2259, 0.0299], ["N", "2i", 0.4583, 0.8937, 0.2881], ["N", "2i", 0.4799, 0.0202, 0.7991]], "relaxed_in": "r²SCAN+rVV10", "before_relaxation": {"source": "a measured one from the Crystallography Open Database", "space_group": "P-1", "cell": {"a": 9.765, "b": 9.78, "c": 10.043, "alpha": 71.33, "beta": 74.4, "gamma": 63.96}, "sites": [["C", "2i", 0.0525, 0.2824, 0.4752], ["C", "2i", 0.1244, 0.8073, 0.7478], ["C", "2i", 0.1985, 0.706, 0.1267], ["C", "2i", 0.4147, 0.1238, 0.1179], ["H", "2i", 0.012, 0.987, 0.338], ["H", "2i", 0.042, 0.665, 0.864], ["H", "2i", 0.057, 0.621, 0.217], ["H", "2i", 0.106, 0.078, 0.235], ["H", "2i", 0.126, 0.203, 0.906], ["H", "2i", 0.127, 0.149, 0.787], ["H", "2i", 0.127, 0.913, 0.034], ["H", "2i", 0.211, 0.601, 0.85], ["H", "2i", 0.246, 0.919, 0.641], ["H", "2i", 0.291, 0.847, 0.028], ["H", "2i", 0.312, 0.507, 0.214], ["H", "2i", 0.413, 0.586, 0.127], ["H", "2i", 0.438, 0.731, 0.768], ["H", "2i", 0.451, 0.703, 0.64], ["N", "2i", 0.0083, 0.0753, 0.2785], ["N", "2i", 0.0635, 0.6944, 0.1685], ["N", "2i", 0.0714, 0.1759, 0.8644], ["N", "2i", 0.0906, 0.3888, 0.3718], ["N", "2i", 0.0958, 0.7175, 0.471], ["N", "2i", 0.1279, 0.6701, 0.8303], ["N", "2i", 0.1725, 0.1626, 0.5288], ["N", "2i", 0.203, 0.5971, 0.5204], ["N", "2i", 0.2094, 0.8381, 0.0477], ["N", "2i", 0.2161, 0.2902, 0.0322], ["N", "2i", 0.246, 0.3304, 0.3617], ["N", "2i", 0.2532, 0.8317, 0.6906], ["N", "2i", 0.2694, 0.1505, 0.1258], ["N", "2i", 0.2943, 0.1983, 0.4543], ["N", "2i", 0.3111, 0.5019, 0.553], ["N", "2i", 0.3238, 0.585, 0.163], ["N", "2i", 0.328, 0.3395, 0.9724], ["N", "2i", 0.3955, 0.7103, 0.7211], ["N", "2i", 0.4235, 0.8145, 0.3658], ["N", "2i", 0.4584, 0.2345, 0.0248], ["N", "2i", 0.4658, 0.9014, 0.2831], ["N", "2i", 0.4759, 0.0083, 0.8057]]}}, "values": {"formation_energy_eV_per_atom": 0.068, "energy_above_hull_meV_per_atom": 270, "cohesive_energy_eV_per_atom": 4.16, "band_gap_eV": 3.74, "gap_is_direct": true, "least_direct_gap_eV": 3.74, "density_g_per_cm3": 1.62, "volume_Å3_per_atom": 9.51, "magnetic_order": "none", "covalent_groups_of_non_metals_per_formula_unit": {"CN7": 1, "CH7N4": 1}, "dimensions_of_bonding": 0, "is_polar": false, "nearest_neighbours_Å": {"H–N": 1.01, "N–N": 1.13, "C–N": 1.32}, "neighbours": {"C1, C2, C3 and C4": "3 N at 1.32 to 1.39 Å", "H1, H12, H13 and H14": "1 N at 1.01 to 1.02 Å, facing 1 N at 2.26 to 2.50 Å (N–H···N 130 to 162°)", "H2, H5, H6, H7 and H8": "1 N at 1.01 to 1.02 Å, facing 1 N at 2.07 to 2.25 Å (N–H···N 138 to 171°)", "H3, H4, H9, H10 and H11": "1 N at 1.02 to 1.03 Å, facing 1 N at 1.82 to 1.96 Å (N–H···N 165 to 168°)", "N1, N6, N9 and N16": "2 H at 1.01 to 1.03 Å (119 to 121° apart) and 1 C at 1.32 to 1.33 Å", "N2 and N12": "1 H at 1.02 to 1.03 Å, 1 C at 1.34 Å and 1 N at 1.40 Å (C–N–N 119 to 120°)", "N3 and N18": "2 H at 1.02 Å (107 to 108° apart) and 1 N at 1.40 Å", "N4, N5, N7, N13, N20 and N22": "1 C at 1.33 to 1.39 Å and 1 N at 1.23 to 1.35 Å (C–N–N 103 to 118°)", "N8 and N21": "2 N at 1.13 to 1.24 Å (171 to 175° apart)", "N10, N11, N14 and N17": "2 N at 1.30 to 1.35 Å (109 to 111° apart)", "N15 and N19": "1 N at 1.13 Å"}, "lowest_mixture_of_other_formulas": [{"formula": "C3H6N6", "space_group": "P2_1/c", "share_of_atoms": 0.5, "formation_energy_eV_per_atom": -0.23}, {"formula": "N2", "space_group": "P4_2/mnm", "share_of_atoms": 0.3, "formation_energy_eV_per_atom": -0.047, "structure_is_from": "the Materials Project"}, {"formula": "NH3", "space_group": "P2_13", "share_of_atoms": 0.2, "formation_energy_eV_per_atom": -0.365, "structure_is_from": "the Materials Project"}], "energy_above_that_mixture_meV_per_atom": 270}, "measured": ["Measured at 200 K: a = 9.765 Å, b = 9.780 Å, c = 10.043 Å, α = 71.33°, β = 74.40° and γ = 63.96° (Journal of the American Chemical Society, 2009; COD 4103806). The relaxed volume is 5.8% smaller. In the measured cell, the relaxed fractional coordinates put every atom but H within 0.14 Å of its measured place, and every H within 0.30 Å. A measured place of H is often rough, above all where it was found with X-rays, which hardly see H and put it too near the atom that it is bonded to. One N atom's nearest N in the measured crystal lies at 1.10 Å, and in the relaxed one those two lie 1.13 Å apart. Either the calculation or the measurement may be at fault, since published coordinates are often much less sure than the cell.", "Measured: volume 10.09 Å³/atom (200 K, diffraction)."], "notes_on_the_results": {"notes": ["DFT reaches this structure both by itself and after a learned potential has taken the relaxation's first steps. No distortion of lower symmetry was looked for, except any that an order of spins or orbitals brings, so the crystal may be unstable against one.", "Its volume ends 6% smaller than in the measured structure from which it began. The calculation leaves out thermal and zero-point expansion.", "The strongest bonds, judged by their lengths, form separate CH₇N₄ and CN₇ groups, and the shortest contact between those is H–N at 1.82 Å. Between atoms other than H it is N–N at 2.84 Å.", "No moments survive from a start with parallel spins.", "The band gap is direct, at the zone-boundary point k = (0.5, 0.5, 0.5). The conduction bands are as low at the zone-boundary point k = (0.5, 0.5, 0), to within 0.01 eV. Here k is in the reciprocal axes of the conventional cell."]}, "run_times": {"relaxation_and_ground_state": ["The learned potential PET-MAD, first guess at the structure, which DFT may not use (80 atoms): 58 s on 4 vCPUs (Intel Xeon).", "r²SCAN+rVV10 single point, 2 runs (80 atoms, 12 k-points, spin-polarised): 11 s each on 16 vCPUs (AMD EPYC).", "r²SCAN+rVV10 relaxation, 4 runs (80 atoms): from 14 s (8 k-points, 6 steps) to 45 s (12 k-points, 14 steps) on 16 vCPUs, summing to 98 s.", "r²SCAN+rVV10 single point with band energies, 2 runs (80 atoms, 18 k-points): 45 s (bands at 45 k-points) and 64 s (bands at 68 k-points) on 16 vCPUs (Intel Xeon).", "Together these used 65 vCPU-minutes."]}}